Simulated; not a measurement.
{"formula": "PS5Cl", "space_group": "P1", "property": "relaxed structure and formation energy", "method": {"name": "r²SCAN+rVV10", "program": "dft", "known_error": "On crystals of molecules or chains in our tests, it missed measured formation enthalpies by 0.07 eV per atom and volumes by 3% on average. Its competing phases and elements may have used any of our builds. Put on one zero, their energies agreed within 0.13 meV per atom in nine of ten, but about one magnetic run in fifty ended in another state."}, "notes": ["The hull is built from a list of measured and predicted phases of these elements, in the same method. Most of those were relaxed by a learned potential and then loosely by DFT, which in a few left the potential's cell as it was.", "A label such as S1 counts that element's sites, in the structure's order.", "Our list of phases has no other structure of this formula, so none was compared.", "The gap in r²SCAN+rVV10 is typically 20 to 30% too narrow, by our tests."], "values": {"formation_energy_eV_per_atom": -0.225, "energy_above_hull_meV_per_atom": 30, "cohesive_energy_eV_per_atom": 3.12, "band_gap_eV": 2.52, "gap_is_direct": false, "least_direct_gap_eV": 2.68, "density_g_per_cm3": 2.05, "volume_Å3_per_atom": 26.2, "magnetic_order": "none", "dimensions_of_bonding": 1, "is_polar": true, "nearest_neighbours_Å": {"P–S": 1.92, "S–S": 2.04, "P–Cl": 2.05}, "neighbours": {"P": "3 S (1 at 1.92 and 2 at 2.13 Å) and 1 Cl at 2.05 Å", "S1": "1 P at 1.92 Å", "S2 and S5": "1 S at 2.04 to 2.06 Å and 1 P at 2.13 Å (S–S–P 99 to 101°)", "S3 and S4": "2 S at 2.04 to 2.07 Å (106 to 107° apart)", "Cl": "1 P at 2.05 Å"}, "lowest_mixture_of_other_formulas": [{"formula": "P2S7", "space_group": "P-1", "share_of_atoms": 0.429, "formation_energy_eV_per_atom": -0.174, "structure_is_from": "the Materials Project"}, {"formula": "S", "share_of_atoms": 0.333}, {"formula": "PSCl3", "space_group": "P2_1/m", "share_of_atoms": 0.238, "formation_energy_eV_per_atom": -0.757, "structure_is_from": "Alexandria"}], "energy_above_that_mixture_meV_per_atom": 30}, "structure": {"cell": {"a": 5.402, "b": 6.107, "c": 6.75, "alpha": 102.29, "beta": 106.08, "gamma": 113.05}, "sites": [["P", "1a", 0, 0, 0], ["S", "1a", 0.1281, -0.0052, 0.7619], ["S", "1a", 0.2666, 0.0123, 0.3049], ["S", "1a", 0.3924, 0.5764, 0.6112], ["S", "1a", 0.5734, 0.3939, 0.4517], ["S", "1a", 0.6101, 0.6705, 0.9425], ["Cl", "1a", 0.925, 0.3029, 0.087]], "relaxed_in": "r²SCAN+rVV10", "before_relaxation": {"source": "a calculated one from the Alexandria database", "space_group": "P1", "cell": {"a": 6.262, "b": 6.866, "c": 7.022, "alpha": 102.26, "beta": 110.85, "gamma": 112.58}, "sites": [["P", "1a", 0, 0, 0], ["S", "1a", 0.0948, 0.0009, 0.7685], ["S", "1a", 0.2824, 0.05, 0.3169], ["S", "1a", 0.4359, 0.5769, 0.6103], ["S", "1a", 0.5537, 0.3947, 0.4377], ["S", "1a", 0.6762, 0.6845, 0.9433], ["Cl", "1a", 0.8976, 0.2459, 0.0771]]}}, "notes_on_the_results": {"notes": ["DFT reaches this structure both by itself and after a learned potential has taken the relaxation's first steps. No distortion of lower symmetry was looked for, except any that an order of spins or orbitals brings, so the crystal may be unstable against one.", "The strongest bonds, judged by their lengths, form chains, and the shortest contact between those is S–S at 3.38 Å.", "The formation energy is relative to black P (measured enthalpies usually start from red P or else from white P, which lies higher), orthorhombic S₈ and Cl₂ molecules.", "No moments survive from a start with parallel spins.", "The band gap is indirect, from the zone-boundary point k = (0.5, 0, 0) to a point near k = (0.14, −0.54, 0.23). The least direct gap lies at a point near k = (0.18, −0.54, 0.15). Here k is in the reciprocal axes of the conventional cell."]}, "run_times": {"relaxation_and_ground_state": ["The learned potential PET-MAD, first guess at the structure, which DFT may not use (7 atoms): 17 s on 4 vCPUs (AMD EPYC).", "r²SCAN+rVV10 single point, 2 runs (7 atoms, 48 k-points, spin-polarised): 21 to 23 s each on 4 vCPUs (Intel Xeon).", "r²SCAN+rVV10 relaxation, 4 runs (7 atoms): from 11 s (48 k-points, 10 steps) to 17 s (210 k-points, 2 steps) on 16 vCPUs, summing to 51 s.", "r²SCAN+rVV10 relaxation (7 atoms, 36 k-points, 2 steps): 6 s on 4 vCPUs (Intel Xeon).", "r²SCAN+rVV10 single point with band energies (7 atoms, 60 k-points, bands at 198 k-points): 8 s on 16 vCPUs (Intel Xeon).", "r²SCAN+rVV10 single point with band energies, 2 runs (7 atoms, 60 k-points): 15 s (bands at 45 k-points) and 16 s (bands at 66 k-points) on 4 vCPUs (Intel Xeon).", "Together these used 22 vCPU-minutes."]}}